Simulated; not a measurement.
{"title": "O₂ breaking its O–O bond, on bare TiN(111), ending in Ti", "sort": "an etchant's dissociation", "process": "chemical etching, by neutral molecules or atoms in a vacuum, with no ions, light or solvent", "equation": "the surface + O₂(g) → 2 O (each on 3 Ti)", "notation": "A star marks an atom that is bound to the rest of the solid, a dot a dangling bond, and (g) one molecule or atom in the gas.", "surface": "bare TiN(111), ending in Ti.", "molecules": ["O₂, oxygen"], "series": [{"series": "A molecule breaks one of its bonds on a bare surface (the surface: bare TiN(111), ending in Ti)", "what_changes": "the etchant", "here": "O₂"}, {"series": "A molecule breaks one of its bonds on a bare surface (the etchant: O₂)", "what_changes": "the surface and its site", "here": "bare TiN(111), ending in Ti"}], "method": {"slab": "The slab was cut from the bulk crystal, with 7 atomic layers, of which 4 are Ti. The lowest 3 are held at the bulk's places. A held layer of O covers its back. For this record DFT relaxed all but the 48 held atoms of the slab's 96 (Ti₄₈N₃₆O₁₂), in a periodic cell of 10.35 by 10.35 Å at 120° (0.93 nm²) that is 25 Å high.", "dft": "Plane-wave PAW DFT, with a cutoff of 540 eV (around which the plane waves fade out), a 3×3 mesh of k-points shifted from Γ by 0.5 and 0.5 of a step, Gaussian smearing of 0.2 eV and a dipole correction. Each gas is one molecule in a box, at the same cutoff. Structures were converged on r²SCAN+rVV10's own forces, to 0.03 eV/Å unless a doubt says otherwise, by our optimiser, in which a learned potential only chooses the next point. Each energy is then a single point with a search for lower electronic states, magnetic ones included. The values in rev-vdW-DF2 and RPBE are such single points on r²SCAN+rVV10's structures, and not those methods' own minima or saddles. RPBE has no dispersion term, so can put a state that dispersion binds, as it does a large adsorbed molecule, far too high.", "search": "Paths were searched with the potential PET-MAD (PET-MAD-S 1.6, learned from r²SCAN without spin), with D3(BJ) added. From 2 choices of reacting atoms it relaxed 80 poses with the bonds half made, tried to climb from 16 of them to saddles, and drove the bonds from 10 other starts, and found 10 paths, repeats included. The choices were of these sorts: with only O drawn to Ti; with O drawn to Ti and O to Ti. One of the lowest paths was then tried in DFT. A lower path, or another reaction altogether, may exist. Any barrier between the gas and the path's start wasn't searched for in DFT. Beside those counts, a second search from 40 new starts, with another learned potential, offered DFT no further path. The lowest product was sought from poses of the whole gas, and then by 336 relaxations in another learned potential, with the fragments set down at random sites or as in like cases' products. DFT relaxed 2 of the forms that those searches gave. The times that are listed leave out those searches' runs on the potentials.", "zero_point_terms": "They are harmonic, from the vibrations of 6 atoms at and around the reacting bonds, with all the others held.", "warnings": "The optimiser's points go through the program's interface for dynamics, which can warn of a trajectory's energy whenever the search jumps to an unrelated structure. A real change of electronic state at a given structure shows against its single point, and is then listed as a doubt."}, "known_errors": ["This sort of step hasn't been checked against measurements. Where 17 saddles from the same search were set against experiments, mostly for small molecules on silicon and metals, r²SCAN+rVV10's energy from the gas was off by 0.38 eV on average (70% of their mean size), and too low in 16. In a related check of 14 measured bonds of H, O, Cl and I atoms to metals, r²SCAN+rVV10 overbound by a mean 12% (28% in the four with a halogen), where RPBE erred by 5%.", "In a random 44 steps with a whole barrier, a harder search from another seed moved that by a mean 0.04 eV (3%), and lowered no highest saddle by over 0.05 eV, but in two it found only a barrier 0.3 or 0.5 eV (5 or 48%) higher. Of eight with a partial or stray path, it lowered one by 1.05 eV (75% of those barriers' mean). Of 11 with no barrier, it gave a saddle in one. ", "Energies are electronic ones, extrapolated to no smearing, with no zero-point, thermal or entropy terms and no spin–orbit coupling. They hold for this slab and coverage, and the slab's size wasn't varied for this case."], "doubts": ["Some of these results are doubtful; see the notes after them."], "reacting_bonds": {"mechanism_searched": "One O–O bond parts. The halves were drawn towards open atoms of the surface, but are free to end anywhere, or to part further.", "site_and_mechanism": "with only O drawn to Ti", "bonds_to_break": ["O97–O98"], "pairs_that_the_search_drew_together": ["Ti73–O97"]}, "outcome": "No barrier was found along this path. DFT followed it downhill to the reacted state. It starts 0.11 eV below the reactants apart, with the gas's nearest atom 3.5 Å from one of the surface's.", "values": [{"quantity": "barrier from the path's start to its end", "definition": "No saddle was found, in r²SCAN+rVV10. The other methods didn't test that.", "eV": {"r²SCAN+rVV10": 0.0}}, {"quantity": "reaction energy", "definition": "The energy of the path's end less that of the reactants apart. It's negative where the step releases energy. The product is the minimum in which this path ends, and may not be the lowest.", "eV": {"r²SCAN+rVV10": -11.57, "rev-vdW-DF2": -11.33, "RPBE": -10.17}, "agreement": "The slab's 2 methods with dispersion agree on the sign, and span 0.24 eV, or 2% of r²SCAN+rVV10's value. RPBE, without dispersion, has the same sign as r²SCAN+rVV10.", "zero_point_term_to_add_eV": {"r²SCAN+rVV10": 0.05}}], "notes": ["A separate search over sites and conformers found no product of this equation alone that lies more than 0.05 eV below this path's.", "In rev-vdW-DF2 the atoms' moments differ much from r²SCAN+rVV10's in the path's end.", "RPBE's values are less sure, since the program warned of the path's end (unconfirmed state).", "In RPBE the atoms' moments differ much from r²SCAN+rVV10's in the path's end."], "states": {"about": "All of these are r²SCAN+rVV10's, unless a key names another method. An atom's number is its place in the cell, and a bonded neighbour is any atom within about 1.3 times the sum of the covalent radii, which at a saddle can be a mere contact. Energies count from the surface before the step, with any arriving gas far away. Stiff vibrations are the harmonic ones above 1300 cm⁻¹, of the atoms around the reacting bonds alone. Atoms' moments are Hirshfeld's. Where a molecule has no bound empty level, its LUMO is a state of its box. A d band's centre is taken from 10 eV below the Fermi level to 5 eV above. The dipole is the whole cell's, and is positive where its positive end is on top.", "in_order": [{"state": "the surface before the step", "is": "a minimum", "bonded_neighbours_Å": {"Ti73": "N70 2.06, N72 2.06, N61 2.06"}, "bader_charges_e": {"Ti73": 1.04}, "moments_muB": {"cell": 9.29, "Ti73": 0.79}, "work_function_eV": 4.57, "d_band_centres_from_the_fermi_level_eV": {"Ti73": 0.89}, "cell's_moment_by_method_muB": {"r²SCAN+rVV10": 9.3, "rev-vdW-DF2": 7.4, "RPBE": 8.1}, "dipole_e_Å": 0.73}, {"state": "the arriving gas", "is": "a molecule of O₂", "lengths_Å": {"O97–O98": 1.21}, "stiff_vibrations_per_cm": [1627], "bonded_neighbours_Å": {"O97": "O98 1.21", "O98": "O97 1.21"}, "bader_charges_e": {"O97": 0.0, "O98": 0.0}, "moments_muB": {"molecule": 2.0, "O97": 1.0, "O98": 1.0}, "homo_lumo_gap_eV": {"r²SCAN+rVV10": 3.44}}, {"state": "the path's start", "is": "no minimum, but the point from which DFT's free relaxation began, as the potential's search placed it", "energy_eV": -0.11, "lengths_Å": {"O97–O98": 1.21, "Ti73–O97": 3.55}}, {"state": "the path's end", "is": "a minimum", "energy_eV": -11.57, "lengths_Å": {"O97–O98": 3.0, "Ti73–O97": 1.94}, "bonded_neighbours_Å": {"Ti73": "O97 1.94, N61 2.06, N70 2.08, N72 2.15", "O97": "Ti73 1.94, Ti74 1.96, Ti83 1.98", "O98": "Ti82 1.94, Ti79 1.96, Ti83 1.99"}, "bader_charges_e": {"Ti73": 1.34, "O97": -1.26, "O98": -1.26, "sum over the atoms from the gas": -2.53}, "moments_muB": {"cell": 5.0, "Ti73": 0.12, "O97": 0.02, "O98": 0.02}, "work_function_eV": 4.59, "dipole_e_Å": 0.71, "other_bonds_since_the_reactants": "Ti74–O97, Ti79–O98, Ti82–O98, Ti83–O97 and Ti83–O98 formed"}]}, "structures": {"about": "Positions in Å of the reacting groups and the atoms that hold them, with the vacuum along +z. The minima and saddles are r²SCAN+rVV10's. The slab is periodic in its plane, so two bonded atoms may be printed a cell apart.", "the path's start": "N61 -3.45 8.96 13.09; N70 -6.04 7.47 13.08; N72 -3.45 5.98 13.09; Ti73 -4.32 7.47 14.22; Ti74 -4.31 10.45 14.21; Ti79 -9.49 7.47 14.21; Ti82 -6.90 5.97 14.21; Ti83 -6.90 8.96 14.21; O97 -4.80 7.98 17.70; O98 -5.72 7.62 18.39", "the path's end": "N61 -3.44 8.97 13.08; N70 -6.04 7.47 13.07; N72 -3.44 5.97 13.08; Ti73 -4.33 7.53 14.26; Ti74 -4.36 10.40 14.27; Ti79 -9.41 7.48 14.28; Ti82 -6.94 6.02 14.26; Ti83 -6.88 8.92 14.34; O97 -5.15 8.93 15.32; O98 -7.75 7.43 15.32"}, "notes_on_the_results": {"doubts": ["This slab's lowest state is magnetic in r²SCAN+rVV10, and more weakly so in RPBE, which wasn't checked against a measurement.", "The program warned of the electronic state or energy of the path's start (changed order).", "The program warned of the electronic state or energy of the path's end (unconfirmed state)."]}, "run_times": ["search for the step's paths with the learned potential PET-MAD and D3(BJ) (98 atoms): 832 s on 16 vCPUs (AMD EPYC).", "starts for a second search with the learned potential PET-MAD and D3(BJ) (98 atoms): 316 s on 8 vCPUs (AMD EPYC).", "searches for saddles and their ends with a learned potential, and not DFT (98 atoms): 148 s on one shared H100.", "r²SCAN+rVV10 relaxation, with the learned potential PET-MAD choosing the steps, 3 runs (96 to 98 atoms): 1,140 to 1,996 s each on 16 vCPUs (AMD EPYC, AMD EPYC 9755).", "r²SCAN+rVV10 single point, with a search for lower electronic states, 5 runs (96 to 98 atoms): 2,221 to 4,273 s each on 16 vCPUs (AMD EPYC, AMD EPYC 9755, Intel Xeon).", "r²SCAN+rVV10 relaxation of a molecule in the DFT code, with the learned potential PET-MAD choosing the steps (2 atoms): 62 s on 8 vCPUs (AMD EPYC).", "r²SCAN+rVV10 single point of a molecule in the DFT code, with a search for lower electronic states (2 atoms): 50 s on 8 vCPUs (AMD EPYC).", "r²SCAN+rVV10 search for saddles and their ends in the DFT code, with the learned potential PET-MAD choosing the steps (98 atoms): 4,207 s on 16 vCPUs (AMD EPYC).", "rev-vdW-DF2 single point of a molecule in the DFT code, with a search for lower electronic states (2 atoms): 35 s on 8 vCPUs (Intel Xeon).", "RPBE single point of a molecule in the DFT code, with a search for lower electronic states (2 atoms): 17 s on 8 vCPUs (Intel Xeon).", "rev-vdW-DF2 single point, with a search for lower electronic states, 2 runs (96 to 98 atoms): 1,726 to 1,994 s each on 16 vCPUs (Intel Xeon).", "RPBE single point, with a search for lower electronic states, 2 runs (96 to 98 atoms): 1,373 to 1,659 s each on 16 vCPUs (AMD EPYC 9755, Intel Xeon).", "r²SCAN+rVV10 force constants by finite differences in the DFT code, 2 runs (96 to 98 atoms): 3,505 to 4,213 s each on 16 vCPUs (AMD EPYC 9755).", "r²SCAN+rVV10 force constants by finite differences in the DFT code (2 atoms): 119 s on 8 vCPUs (Intel Xeon)."]}